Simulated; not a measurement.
{"step": "PF* → F* + P*", "face": "β-Mo₂N(001)", "about": "Part of a network of reactions for the thermal atomic layer deposition of Mo2N on itself. The slab was cut from the crystal at rev-vdW-DF2's lattice (a = 4.244, c = 7.987 Å), and is 10.3 Å thick, with its lowest 67% of atoms held and Mo and N outermost. In rev-vdW-DF2 it had the lowest surface energy of 12 endings with the film's own formula, of 8 low-index faces that aren't polar, each in its smallest cell. In rev-vdW-DF2's tests of this slab with Cl, CO and an adatom, a finer k-mesh than the energies' moved an energy of adsorption by up to 0.03 eV (1.3%), a wider cell (where the site was the same) by 0.01 eV (0.4%), and more held layers by 0.01 eV (0.6%), where the percentages are of those energies' mean size. In rev-vdW-DF2 3.5% of the bulk crystal's phonon modes are imaginary, down to 125i cm⁻¹, so it may distort, though this slab didn't. By that functional's static energies this ending would take up more N wherever the film is stable, so a lone fragment here binds to a face that would probably be partly covered. Vibrations are taken on a rigid slab, so by the reduced mass the stretch of a bond to one of its N, other than H's, can be a quarter or more too low. The film is taken to be this form of the crystal, though it may grow in another, or be amorphous.", "method": "Plane-wave PAW DFT in our DFT code. rev-vdW-DF2 made the structures and vibrations, from starts that learned potentials proposed, and r²SCAN+rVV10, optB88-vdW and RPBE are single points on those structures. optB88-vdW is close kin to rev-vdW-DF2, so their agreement shows little, and RPBE has no dispersion, so it binds large fragments too weakly. A star marks what is adsorbed. Each fragment is alone in its cell on a clean face, where a film that grows is crowded and rough. Energies are electronic, with no zero-point energy unless they say so. The slab is Mo72N36, with its lowest 72 atoms held, in a cell of 1.08 nm² by 27.5 Å, with a dipole correction. Its k-mesh is 2×2 shifted for structures and 3×3 shifted for energies, which are extrapolated from a Gaussian smearing of 0.2 eV. Each energy had a search for lower electronic states. rev-vdW-DF2's also tested for a magnet, and the other methods have spin only where it found one. Wavenumbers are with the slab held still, so by the reduced mass the stretch of a bond to one of its atoms is too low, by up to about half where that atom is much the lighter. Reactants and products are each at their lowest found, and apart, from runs that aren't among those timed here. Atoms count as bonded within 1.22 times the sum of their covalent radii plus 0.1 Å, and hollows of different stacking aren't told apart.", "search": "The learned potential PET-MAD began 18 scans and 40 guesses with the bonds half made, and refined the lowest, which it also tried at 24 other places. Another learned potential climbed from 32 copies of the lowest tops. DFT tried 2 of the lowest paths, and a lower one may exist. Moves between sites and conformers are taken to be faster than the step. One calculator jumped between all these structures, which is the likely cause of any warning on its trajectory's energy.", "known_errors": ["Against 15 barriers of small molecules on Ru, Rh, Ir and NiAl, derived from measurements (three are those of functionals that match molecular beams, one of them RPBE), the mean absolute error was 0.41 eV (46% of the mean size) in rev-vdW-DF2, 0.50 (55%) in r²SCAN+rVV10, 0.35 (39%) in optB88-vdW and 0.16 (18%) in RPBE. On average rev-vdW-DF2 put the 7 from the gas 0.56 eV (77%) too low, the 5 splittings on the surface 0.29 eV (31%) too low and the 3 recombinations 0.28 eV (22%) too high. In rev-vdW-DF2, 29 differences between them of over 0.2 eV (0.87 on average) were 58% off, and 86% had the right sign. So rev-vdW-DF2 missed our pass mark (0.2 eV and 25%, with differences under 50% off and 85% right in sign). RPBE met it. Trends between faces are barely tested. No measured case had a halogen, a precursor or a large ligand, or was on Mo or a silicide.", "A random 162 steps were searched again on PET-MAD alone, about three times as hard and from another seed. In rev-vdW-DF2 its top was over 0.1 eV lower (about 14% of a typical barrier) in 24, and that much higher in 11. Only 10 of the lower ones were converged saddles that lead to the products, and those were at most 0.5 eV lower.", "As a test of the program alone, VASP made r²SCAN+rVV10 single points on the same structures for 1099 steps of smaller fragments without spin. Its barriers differed from our DFT code's by a mean 0.004 eV (0.6% of their mean size), and by at most 0.03."], "outcome": "The top is a saddle that was converged on DFT's forces, with a negative curvature along its mode. DFT relaxations from its two sides gave the structures before and after it. Those could stop at 0.05 eV/Å, so either may be a shelf and no true minimum. The saddle's mode hardly changes the reacting F–P distance, so it's mainly another motion, such as a turn, a slide or an approach to the slab.", "top_above_the_reactants_eV": {"rev-vdW-DF2": 0.41, "r²SCAN+rVV10": 0.4, "optB88-vdW": 0.4, "RPBE": 0.45, "range": "0.05 eV, 12% of their mean size (0.01 eV without RPBE)"}, "reaction_energy_eV": {"rev-vdW-DF2": -1.17, "r²SCAN+rVV10": -1.37, "optB88-vdW": -1.24, "RPBE": -1.14, "range": "0.23 eV, 19% of their mean size (0.20 eV without RPBE)", "signs": "agree"}, "rates": {"about": "By transition-state theory, at kT/h over the highest in free energy of the top and the two sides, with no tunnelling, diffusion or count of equivalent paths. Where two fragments meet, a constant is per site, and is to be multiplied by both coverages. The adsorbate's atoms vibrate harmonically on a rigid slab, with imaginary modes and those under 50 cm⁻¹ raised to that, which understates the entropy of what is loosely bound.", "°C": [200, 300, 400], "forward": {"rev-vdW-DF2_zero_point_change_to_the_top_eV": -0.02, "rev-vdW-DF2_prefactor_over_the_top_at_300_°C_per_s": "2.4e+12", "log10_rate_constant_per_s": {"rev-vdW-DF2": [8.1, 8.9, 9.4], "r²SCAN+rVV10": [8.3, 9.0, 9.5], "optB88-vdW": [8.3, 9.0, 9.5], "RPBE": [7.8, 8.6, 9.2], "range": [0.5, 0.4, 0.3], "range_without_RPBE": [0.2, 0.1, 0.1]}}, "backward": {"rev-vdW-DF2_zero_point_change_to_the_top_eV": -0.01, "rev-vdW-DF2_prefactor_over_the_top_at_300_°C_per_s": "3.3e+12", "log10_rate_constant_per_s": {"rev-vdW-DF2": [-4.3, -1.3, 0.7], "r²SCAN+rVV10": [-6.3, -3.0, -0.7], "optB88-vdW": [-4.9, -1.8, 0.3], "RPBE": [-4.3, -1.3, 0.7], "range": [2.0, 1.7, 1.4], "range_without_RPBE": [2.0, 1.7, 1.4]}}}, "in_rev-vdW-DF2": {"apart": {"PF*": "P to 4 Mo", "F*": "F to 1 Mo", "P*": "P to 4 Mo"}, "along_the_path": {"before": {"eV_against_the_top_on_the_structures_mesh": -0.4, "parting_F1–P2_Å": 1.64, "bonded": "P to 4 Mo"}, "top": {"eV_against_the_top_on_the_structures_mesh": 0.0, "parting_F1–P2_Å": 1.75, "bonded": "P to 4 Mo"}, "after": {"eV_against_the_top_on_the_structures_mesh": -0.97, "parting_F1–P2_Å": 3.29, "bonded": "F to 1 Mo; P to 4 Mo"}}, "at_the_top": {"bonds_to_the_slab_Å": {"P2–Mo(s)": [2.44, 2.44, 2.51, 2.54]}, "own_bonds_Å": {"F1–P2": 1.75}, "bader_charge_e": -0.8, "bader_charges_e": {"F1": -0.76, "P2": -0.04}, "work_function_eV": {"clean": 4.15, "with_it": 4.58}, "d_band_centre_of_the_bonded_atoms_when_clean_eV": -0.3, "largest_move_of_a_slab_atom_Å": 0.1, "wavenumbers_cm-1": "128i 130 194 262 289 506", "structure_Å": "F1 0.00 0.00 2.28; P2 0.93 0.93 1.13; Mo(s) -0.55 -0.54 -0.28; Mo(s) 2.43 2.42 -0.28; Mo(s) -0.48 2.39 -0.23; Mo(s) 2.39 -0.49 -0.23"}}, "run_times": ["a search for a fragment's poses with the learned potential PET-MAD (110 atoms): 376 s on 16 vCPUs (AMD EPYC).", "a search for a step's saddles with the learned potential PET-MAD (110 atoms): 637 s on 16 vCPUs (AMD EPYC).", "rev-vdW-DF2 search for a saddle and its ends in our DFT code, with the learned potential PET-MAD choosing the steps, 2 runs (110 atoms): 637 to 736 s each on 16 vCPUs (AMD EPYC).", "rev-vdW-DF2 relaxation of a slab in our DFT code (108 atoms): 56 s on 16 vCPUs (AMD EPYC).", "rev-vdW-DF2 single point on a slab in our DFT code, with a search for lower electronic states, 3 runs (108 to 110 atoms): 31 to 1,487 s each on 16 vCPUs (AMD EPYC, Intel Xeon).", "r²SCAN+rVV10 single point on a slab in our DFT code, with a search for lower electronic states, 2 runs (108 to 110 atoms): 227 to 255 s each on 16 vCPUs (AMD EPYC).", "optB88-vdW single point on a slab in our DFT code, with a search for lower electronic states, 2 runs (108 to 110 atoms): 62 to 95 s each on 16 vCPUs (Intel Xeon).", "RPBE single point on a slab in our DFT code, with a search for lower electronic states, 2 runs (108 to 110 atoms): 101 to 122 s each on 16 vCPUs (AMD EPYC, Intel Xeon).", "searches for saddles and their ends with a learned potential, and not DFT (110 atoms): 29 s on one shared H100.", "rev-vdW-DF2 force constants of an adsorbate by finite differences in our DFT code (110 atoms): 324 s on 16 vCPUs (Intel Xeon)."]}